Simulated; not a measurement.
{"formula": "Sc3Bi2Sb", "space_group": "Immm", "property": "Mössbauer parameters", "of": {"nucleus": "121Sb"}, "method": {"name": "r²SCAN+rVV10", "program": "dft", "known_error": "In our tests its isomer shifts missed 16 measured ones by 0.5 mm/s on average, and its quadrupole couplings missed 83 measured ones of various elements, three of them Sb's, by 10% in the median."}, "notes": ["The parameters are for atoms at rest. Velocities are for the γ ray of 37.13 keV. The coupling is eQVzz, for the ground level's tabulated quadrupole moment Q of −543 mb (Stone, IAEA, INDC(NDS)-0833, 2021).", "The isomer shift is against InSb, from the density at the nucleus by a straight line that is fitted to the measured shifts of 16 sites. In our tests that line put InSb itself at +0.47 mm/s, and not at zero. How well it ranks similar crystals hasn't been tested.", "Spin–orbit coupling is left out, which can move the gradients at and beside Bi and Sb. In our tests it moved some heavy elements' by next to nothing, and Bi's in Bi₂Se₃ by over half."], "structure": {"cell": {"a": 4.199, "b": 5.943, "c": 12.611}, "sites": [["Sc", "2a", 0, 0, 0], ["Sc", "4i", 0, 0, 0.3375], ["Bi", "4j", 0.5, 0, 0.1679], ["Sb", "2d", 0.5, 0, 0.5]], "relaxed_in": "r²SCAN+rVV10", "starting_structure": "a calculated one from the Alexandria database"}, "values": {"sites": {"Sb": {"isomer_shift_mm_per_s": 1.35, "quadrupole_coupling_mm_per_s": -0.6, "Vzz_1e21_V_per_m2": 1.37, "asymmetry": 0.03, "Vzz_axis": "along b (towards a neighbouring Sc)"}}}, "ground_state": {"method": "r²SCAN+rVV10", "program": "dft", "energy_above_hull_meV_per_atom": 8, "magnetic_order": "none"}, "notes_on_the_results": {"notes": ["By Löwdin's projections, Sb's valence shell holds 1.61 s and 4.11 p electrons, of which the p orbital along the axis of Vzz holds 1.37 electrons, and the two across it 1.37 each on average. These counts move charge from anions to cations, so they compare only between sites with like neighbours, and to about 0.03 electron. In our tests an imbalance of under 0.2 electron followed the gradient poorly. In a few test crystals an s electron was worth about −19 mm/s of shift, and a p electron +1."]}, "run_times": {"this_property": ["r²SCAN+rVV10 single point with electric field gradients, 2 runs (6 atoms): 10 s (1,125 k-points) and 17 s (2,560 k-points) on 16 vCPUs (AMD EPYC).", "r²SCAN+rVV10 single point (6 atoms, 540 k-points): 22 s on 4 vCPUs (AMD EPYC).", "Together these used 8.7 vCPU-minutes."]}}